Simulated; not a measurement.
{"formula": "Sc2FePdC", "space_group": "P4/mmm", "property": "plasma frequency and Fermi velocity", "method": {"name": "r²SCAN", "program": "The DFT code and BoltzTraP2 26.3.1", "known_error": "In our tests on 28 metals, its plasma frequencies missed the measured ones by 13% in the median and were mostly too high, most of all in the magnets Fe and FeSn, at 1.7 and 2.6 times the measured."}, "notes": ["BoltzTraP2 interpolated the bands from 320 irreducible k-points. The sums over the Fermi surface are at 300 K, without spin–orbit coupling. The plasma frequency is Drude's, unscreened. All electrons are taken to have one mean free path λ, which isn't calculated. Correlations that make electrons heavier are left out.", "These are the figures of the magnetic order that is given, and can change much with that order.", "The remaining notes are on the crystal's structure and ground state.", "r²SCAN puts the magnetic metals Cr, Fe and Co too low in energy beside many of their compounds, so one that has been made can seem unstable, most of all where that element is among its competing phases.", "r²SCAN can give a metal moments that are too large, or that the real one lacks, and can choose the wrong order."], "structure": {"cell": {"a": 4.561, "c": 3.651}, "sites": [["Sc", "2e", 0, 0.5, 0.5], ["Fe", "1a", 0, 0, 0], ["Pd", "1c", 0.5, 0.5, 0], ["C", "1b", 0, 0, 0.5]], "relaxed_in": "r²SCAN", "starting_structure": "a calculated one from the Alexandria database"}, "values": {"plasma_frequency_eV": 3.64, "rms_fermi_velocity_1e5_m_per_s": 3.39, "resistivity_times_mean_free_path_1e-16_ohm_m2": 13.7, "lowest_plasma_frequency_eV": 3.33, "highest_plasma_frequency_eV": 4.19, "resistivity_times_mean_free_path_along_best_axis_1e-16_ohm_m2": 11.7, "resistivity_times_mean_free_path_along_worst_axis_1e-16_ohm_m2": 15.0}, "ground_state": {"method": "r²SCAN", "program": "dft", "energy_above_hull_meV_per_atom": 50, "magnetic_order": "antiferromagnetic"}, "notes_on_the_results": {"notes": ["The plasma frequency is 3.33 eV in the ab plane and 4.19 along c, with a root mean square of 3.64. On their own k-mesh, these sums have 0.67 states per eV and atom at the Fermi level.", "The resistivity times λ is 15.0 × 10⁻¹⁶ Ω m² in the ab plane and 11.7 along c, with a harmonic mean of 13.7."]}, "run_times": {"this_property": ["r²SCAN single point with band energies, 5 runs (10 atoms, 768 k-points, spin-polarised): from 14 s (bands at 60 k-points) to 24 s (bands at 320 k-points) on 16 vCPUs (AMD EPYC), summing to 1.8 min.", "BoltzTraP2, band interpolation and Boltzmann transport, 3 runs (10 atoms, 14 bands): from 6 s (60 irreducible k-points) to 10 s (320 irreducible k-points) on 4 vCPUs (AMD EPYC), summing to 23 s.", "Together these used 30 vCPU-minutes."]}}